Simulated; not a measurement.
{"formula": "Sc3Zr3TiN8", "space_group": "R-3m", "property": "plasma frequency and Fermi velocity", "method": {"name": "r²SCAN", "program": "The DFT code and BoltzTraP2 26.3.1", "known_error": "In our tests on 28 metals, its plasma frequencies missed the measured ones by 13% in the median and were mostly too high, most of all in the magnets Fe and FeSn, at 1.7 and 2.6 times the measured."}, "notes": ["BoltzTraP2 interpolated the bands from 146 irreducible k-points. The sums over the Fermi surface are at 300 K, without spin–orbit coupling. The plasma frequency is Drude's, unscreened. All electrons are taken to have one mean free path λ, which isn't calculated. Correlations that make electrons heavier are left out."], "values": {"plasma_frequency_eV": 3.68, "rms_fermi_velocity_1e5_m_per_s": 7.19, "resistivity_times_mean_free_path_1e-16_ohm_m2": 26.0, "lowest_plasma_frequency_eV": 3.68, "highest_plasma_frequency_eV": 3.7, "resistivity_times_mean_free_path_along_best_axis_1e-16_ohm_m2": 25.6, "resistivity_times_mean_free_path_along_worst_axis_1e-16_ohm_m2": 26.2}, "structure": {"cell": {"a": 6.345, "c": 15.537}, "sites": [["Sc", "9d", 0.5, 0, 0.5], ["Zr", "9e", 0.5, 0, 0], ["Ti", "3a", 0, 0, 0], ["N", "6c", 0, 0, 0.2499], ["N", "18h", 0.1566, 0.8434, 0.0766]], "relaxed_in": "r²SCAN", "starting_structure": "a calculated one from the Alexandria database"}, "ground_state": {"method": "r²SCAN", "program": "dft", "energy_above_hull_meV_per_atom": 53, "magnetic_order": "none"}, "notes_on_the_results": {"notes": ["The plasma frequency is 3.68 eV in the ab plane and 3.70 along c, with a root mean square of 3.68. On their own k-mesh, these sums have 0.12 states per eV and atom at the Fermi level.", "The resistivity times λ is 26.2 × 10⁻¹⁶ Ω m² in the ab plane and 25.6 along c, with a harmonic mean of 26.0."]}, "run_times": {"this_property": ["r²SCAN single point with band energies (15 atoms, 6×6×6 k-mesh, bands at 49 k-points): 19 s on 4 vCPUs (AMD EPYC).", "r²SCAN single point with band energies, 2 runs (15 atoms, 6×6×6 k-mesh): 11 s (bands at 146 k-points) and 26 s (bands at 320 k-points) on 16 vCPUs (AMD EPYC).", "BoltzTraP2, band interpolation and Boltzmann transport, 2 runs (15 atoms, 3 bands): 5 s (146 irreducible k-points) and 6 s (49 irreducible k-points) on 4 vCPUs (AMD EPYC).", "Together these used 12 vCPU-minutes."]}}